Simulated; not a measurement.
{"formula": "NiS2", "space_group": "R-3m", "property": "electric field gradients and quadrupole couplings", "method": {"name": "r²SCAN+rVV10", "program": "our DFT code", "known_error": "In our tests on 74 crystals, 83 quadrupole couplings of various elements lay typically 10% from the measured ones, and within 25% four times in five, though small ones can be far off."}, "notes": ["The gradients are for atoms at rest. Vzz is the tensor's principal value of largest size. A coupling is the size of eQVzz/h, for the isotope's tabulated quadrupole moment Q (Stone, IAEA, INDC(NDS)-0833, 2021).", "The gradient at Ni is less sure than the known error says. In our repeats of gradients over 0.3 × 10²¹ V/m² that passed our other checks, our DFT code's and VASP's sizes differed by over a quarter at 17 of 48 sites of Ni and 12 of 44 of Ir, against 4% of all others."], "caution": "Some of these results are doubtful; see the notes after them.", "values": {"sites": {"Ni": {"Vzz_1e21_V_per_m2": 1.07, "asymmetry": 0.0, "isotope": "61Ni", "quadrupole_coupling_size_MHz": 4.18, "highest_NQR_line_MHz": 2.09}, "S": {"Vzz_1e21_V_per_m2": -1.06, "asymmetry": 0.0, "Vzz_axis": "along c", "isotope": "33S", "quadrupole_coupling_size_MHz": 1.78, "highest_NQR_line_MHz": 0.891}}}, "structure": {"cell": {"a": 3.31, "c": 15.935}, "sites": [["Ni", "3a", 0, 0, 0], ["S", "6c", 0, 0, 0.2593]], "relaxed_in": "r²SCAN+rVV10", "starting_structure": "a calculated one from the Alexandria database"}, "ground_state": {"method": "r²SCAN+rVV10", "program": "our DFT code", "energy_above_hull_meV_per_atom": 122, "magnetic_order": "none"}, "notes_on_the_results": {"notes": ["By Löwdin's projections, S's p orbital along the axis of Vzz holds 1.50 electrons, and the two across it 1.47 each on average. These counts move charge from anions to cations, so they compare only between sites with like neighbours, and to about 0.03 electron. In our tests an imbalance of under 0.2 electron followed the gradient poorly.", "At Ni, a coarser mesh of k-points may change the gradient by up to a quarter, or by 0.04 × 10²¹ V/m² where it is small.", "The remaining notes are on the crystal's structure and ground state.", "The crystal lies 122 meV per atom above another structure of this formula, a measured one (COD 9008392) in space group Pa-3."]}, "run_times": {"this_property": ["Our DFT code, r²SCAN+rVV10 single point with electric field gradients, 2 runs (3 atoms): 8 s (8,788 k-points) and 11 s (19,652 k-points) on 16 vCPUs (Intel Xeon).", "Our DFT code, r²SCAN+rVV10 single point (3 atoms, 4,000 k-points): 14 s on 4 vCPUs (Intel Xeon).", "Together these used 6.0 vCPU-minutes."]}}